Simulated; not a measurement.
{"formula": "GeO", "space_group": "P2_12_12_1", "property": "electronic permittivity and Born charges", "method": {"name": "HSE06 perturbation theory, with the ions held, on the structure from r²SCAN", "program": "dft", "known_error": "In our tests of HSE06 on 19 crystals without moments, the electronic permittivity was typically 2% from the measured one, and at worst 35% too low."}, "notes": ["The indices and the reflectance, at normal incidence, hold well below the gap and above the vibrations, and the polarisability is by Clausius and Mossotti's relation. A single permittivity is a mean over directions, and the single index and the reflectance follow from the mean electronic permittivity. The principal indices are listed lowest first, and the birefringence is their spread.", "Tensors have x along a and y in the plane of a and b, and a Born tensor is that of the atom at its site's listed position, with a row for each direction of the field. An element's sites are numbered in the structure's order.", "The structure's stability wasn't tested in HSE06.", "The remaining notes are on the crystal's structure and ground state.", "The gap in r²SCAN is typically 20 to 30% too narrow, by our tests."], "caution": "Some of these results are doubtful; see the notes after them.", "values": {"electronic_permittivity": 6.0, "refractive_index": 2.45, "principal_refractive_indices": [2.309, 2.414, 2.613], "birefringence": 0.304, "reflectance_below_the_gap": 0.176, "electronic_polarisability_Å3_per_formula_unit": 4.6, "electronic_permittivity_tensor": [[5.33, 0, 0], [0, 6.83, 0], [0, 0, 5.83]], "born_charges_e": [{"site": "Ge1", "mean": 2.71, "tensor": [[2.48, 0.35, -0.52], [-0.37, 2.95, 0.04], [-0.52, -0.55, 2.7]]}, {"site": "Ge2", "mean": 2.85, "tensor": [[2.79, 0, 0.23], [-0.08, 2.49, 0.46], [0.09, 0.68, 3.28]]}, {"site": "O1", "mean": -2.82, "tensor": [[-2.94, 1.33, -0.27], [2.22, -2.68, -0.14], [-0.78, -0.03, -2.85]]}, {"site": "O2", "mean": -2.74, "tensor": [[-2.33, -1.62, 0.22], [-1.23, -2.77, 0.45], [0.27, -0.03, -3.13]]}]}, "measured": ["Measured on GeO (amorphous): refractive index 1.78."], "structure": {"cell": {"a": 4.622, "b": 5.033, "c": 10.605}, "sites": [["Ge", "4a", 0.1152, 0.0017, 0.4859], ["Ge", "4a", 0.2163, 0.7164, 0.7533], ["O", "4a", 0.013, 0.5307, 0.1889], ["O", "4a", 0.2127, 0.6589, 0.9364]], "relaxed_in": "r²SCAN", "starting_structure": "a calculated one from the Alexandria database"}, "ground_state": {"method": "r²SCAN", "program": "dft", "energy_above_hull_meV_per_atom": 190, "magnetic_order": "none"}, "notes_on_the_results": {"notes": ["Those differ slightly, which adds to the error of any difference between the runs, and can by itself fail a check.", "The field's k-mesh was a little too coarse. So HSE06's response is corrected by two thirds of the change that r²SCAN shows from that mesh to a converged one, since HSE06's electronic permittivity changed by about that share in our tests. Uncorrected, the mean electronic permittivity is 5.89.", "Where the gap without exact exchange is narrow or closed, as it is here, HSE06's electronic permittivity can be far off.", "The remaining notes are on the crystal's structure and ground state.", "Another structure of this formula, one built by analogy with a form of PbO, in space group Pca2_1, whose strongest bonds, judged by their lengths, form layers, lies 47 meV per atom below the crystal."]}, "run_times": {"this_property": ["HSE06 single point (16 atoms, 32 k-points): 33 s on 16 vCPUs (Intel Xeon).", "HSE06 DFPT permittivity and Born charges with their ground state (16 atoms, 32 k-points): 25 min on 16 vCPUs (Intel Xeon).", "r²SCAN DFPT permittivity and Born charges with their ground state (16 atoms, 32 k-points): 42 s on 16 vCPUs (AMD EPYC).", "r²SCAN DFPT permittivity and Born charges with their ground state (16 atoms, 100 k-points, further k-points of its own for the field's response): 4.9 min on 4 vCPUs (Intel Xeon Platinum 8124M).", "Together these used 7.3 vCPU-hours."]}}